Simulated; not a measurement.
{"material": "amorphous Ti₀.₆Al₀.₄O₁.₈ on Si", "family": "amorphous insulators on silicon, germanium and other cubic channels", "design": {"channel": "Si", "host": "Ti", "guest": "Al", "share": 0.4, "nitrogen": 0}, "what": "one cell of amorphous Ti₀.₆Al₀.₄O₁.₈", "formula": "Al16Ti24O72", "method": "Quenched from the melt with the learned potential PET-MAD, which also gave the vibrations, and relaxed with its cell in r²SCAN (our DFT code). The gap with vibrations is from one snapshot, so its difference from the gap at rest is noisy. A gap is at Γ. It passes over one filled level for every 20 anions, and up to as many empty ones that are spread over fewer than ten atoms. The optical permittivity is from r²SCAN in VASP.", "check_against_measurements": {"summary": "This method failed its check, against internal photoemission from one group on 12 channels and photoemission from seven groups on silicon. Between channels, a change in the insulator's conduction edge over the channel's valence edge was 0.68 eV off (root mean square), where 0.5 was allowed and predicting no change gives 0.70. A change of insulator was 0.69 eV off for electrons, against 0.64, and 0.87 for holes, against 0.92. Without silica, both were about twice as far off as predicting no change. Against internal photoemission, the conduction edges of insulators other than silica lay 0.5 eV too low on silicon, on average, and 0.5 eV too high on germanium. Barriers for holes were 0.7 eV too high on average, and Al₂O₃'s and HfO₂'s on silicon 0.9 to 2.3 eV too high. Nine of the alloy channels weren't compared, SiGe among them. The channel's gap, which the barrier for electrons subtracts, is unchecked, as are the density, the permittivity and the bonds.", "properties": {}}, "caveats": ["By our own rule, a cell is partly crystallised if its cations' strongest Bragg peak is over half a perfect crystal's. Glassy ones have 0.15 to 0.4 of it, and some lie between.", "The hybrid's gaps of these glasses can miss those of real films by about 2 eV either way. Silica's is 9.9 eV against a measured 8.9 (Afanas'ev and Stesmans, 2000)."], "quench_ps": 14.4, "partly_crystallised": false, "density_g_cm3": 3.029, "optical_permittivity_zz": 3.751, "gap_ev": {"r2scan": 3.163, "hse06": 4.436, "dielectric_dependent_pbe0": 5.38, "dielectric_dependent_pbe0_with_vibrations": 5.382}, "cations": {"Al": {"anions_around": 4.188, "median_bond_angstrom": 1.773}, "Ti": {"anions_around": 5.333, "median_bond_angstrom": 1.912}}, "largest_force_left_ev_angstrom": 0.021, "structure_from_learned_potential": {"lattice_angstrom": [[11.453, 0.0, 0.0], [0.0, 11.453, 0.0], [0.0, 0.0, 11.453]], "sites_fractional": [["O", 0.0539, 0.9228, 0.5774], ["O", 0.5694, 0.0611, 0.3786], ["O", 0.2924, 0.9816, 0.9947], ["Ti", 0.2374, 0.4944, 0.4111], ["O", 0.9698, 0.4614, 0.1754], ["Ti", 0.3797, 0.4198, 0.6828], ["Ti", 0.2979, 0.4186, 0.1716], ["O", 0.9275, 0.2608, 0.0459], ["Ti", 0.2269, 0.2149, 0.517], ["O", 0.3209, 0.2973, 0.6201], ["O", 0.8683, 0.2808, 0.811], ["O", 0.0145, 0.6515, 0.1037], ["O", 0.7295, 0.0568, 0.2362], ["O", 0.0766, 0.0561, 0.8476], ["O", 0.0375, 0.7199, 0.3225], ["Ti", 0.4086, 0.7952, 0.4734], ["Al", 0.5887, 0.2937, 0.6018], ["Ti", 0.8111, 0.1868, 0.9363], ["O", 0.4421, 0.5752, 0.7874], ["Ti", 0.2077, 0.6545, 0.6131], ["O", 0.8329, 0.631, 0.2954], ["Al", 0.9505, 0.8119, 0.6227], ["Al", 0.4623, 0.0849, 0.49], ["Ti", 0.1936, 0.7653, 0.309], ["O", 0.1731, 0.5883, 0.9604], ["O", 0.5175, 0.4328, 0.5502], ["O", 0.8668, 0.1679, 0.4274], ["O", 0.8962, 0.8588, 0.2002], ["Al", 0.9594, 0.0527, 0.5028], ["O", 0.6284, 0.6581, 0.1492], ["O", 0.3334, 0.152, 0.4309], ["O", 0.6066, 0.2856, 0.4042], ["Al", 0.0804, 0.1327, 0.7217], ["O", 0.5066, 0.7078, 0.5499], ["O", 0.1885, 0.5283, 0.2647], ["O", 0.7073, 0.8076, 0.3422], ["Ti", 0.9596, 0.5565, 0.5468], ["O", 0.7833, 0.2913, 0.2532], ["Al", 0.9886, 0.3729, 0.7872], ["O", 0.9351, 0.4318, 0.4531], ["O", 0.6359, 0.8725, 0.8695], ["Al", 0.8569, 0.3642, 0.1421], ["O", 0.8892, 0.7075, 0.5174], ["O", 0.6382, 0.6267, 0.9314], ["O", 0.5352, 0.3489, 0.7524], ["Ti", 0.5593, 0.9515, 0.2641], ["Ti", 0.8662, 0.8007, 0.3621], ["Al", 0.5359, 0.2846, 0.8998], ["Al", 0.6832, 0.6627, 0.2921], ["O", 0.8856, 0.9316, 0.4435], ["O", 0.6373, 0.8912, 0.1245], ["O", 0.4289, 0.1914, 0.9567], ["Ti", 0.2132, 0.9422, 0.5487], ["O", 0.1593, 0.3509, 0.4381], ["Ti", 0.537, 0.419, 0.3574], ["Ti", 0.3177, 0.539, 0.9042], ["O", 0.3959, 0.9496, 0.5273], ["O", 0.7365, 0.2754, 0.6095], ["O", 0.7612, 0.4523, 0.0645], ["O", 0.078, 0.1475, 0.4589], ["O", 0.3058, 0.4046, 0.8323], ["O", 0.2689, 0.8013, 0.6071], ["O", 0.3422, 0.2644, 0.1654], ["O", 0.3079, 0.525, 0.575], ["Ti", 0.9665, 0.789, 0.0355], ["Al", 0.8179, 0.1873, 0.6943], ["O", 0.9911, 0.7251, 0.8876], ["O", 0.2055, 0.9, 0.3942], ["O", 0.8305, 0.0379, 0.0012], ["O", 0.4781, 0.8358, 0.3319], ["O", 0.1586, 0.3832, 0.0839], ["Ti", 0.0617, 0.6089, 0.8207], ["O", 0.0905, 0.2837, 0.723], ["Al", 0.1437, 0.0165, 0.9729], ["O", 0.8104, 0.8253, 0.9941], ["Ti", 0.7877, 0.9517, 0.1302], ["O", 0.9708, 0.5005, 0.6985], ["O", 0.8528, 0.8622, 0.7293], ["Ti", 0.3479, 0.1326, 0.0734], ["O", 0.3632, 0.5073, 0.0623], ["O", 0.261, 0.7992, 0.175], ["O", 0.9418, 0.1129, 0.6438], ["O", 0.4325, 0.0042, 0.164], ["Ti", 0.9988, 0.282, 0.3974], ["O", 0.1103, 0.575, 0.4974], ["O", 0.005, 0.4693, 0.9085], ["Al", 0.0668, 0.5085, 0.0486], ["O", 0.3727, 0.4307, 0.3389], ["Ti", 0.6094, 0.7777, 0.9998], ["O", 0.6688, 0.2315, 0.9588], ["O", 0.4569, 0.7876, 0.0159], ["O", 0.7665, 0.0858, 0.8006], ["O", 0.1693, 0.1432, 0.0621], ["O", 0.5481, 0.4298, 0.9501], ["Ti", 0.7819, 0.9269, 0.8519], ["Al", 0.3578, 0.8797, 0.088], ["Ti", 0.5889, 0.5292, 0.8127], ["Al", 0.0749, 0.2536, 0.1058], ["O", 0.294, 0.6824, 0.4118], ["Al", 0.5847, 0.5764, 0.5511], ["O", 0.204, 0.0879, 0.6291], ["O", 0.0634, 0.905, 0.0375], ["O", 0.0525, 0.7008, 0.6685], ["O", 0.6184, 0.5646, 0.3971], ["O", 0.5214, 0.1608, 0.6008], ["Ti", 0.7272, 0.1833, 0.3454], ["Al", 0.971, 0.6006, 0.2432], ["O", 0.0301, 0.2538, 0.2528], ["O", 0.2218, 0.6129, 0.7647], ["Ti", 0.6221, 0.5105, 0.0737], ["O", 0.6662, 0.5627, 0.6795], ["O", 0.5661, 0.4312, 0.2058]]}, "structure_after_r2scan": {"lattice_angstrom": [[11.505, -0.044, 0.043], [-0.044, 11.352, 0.005], [0.043, 0.005, 11.468]], "sites_fractional": [["O", 0.0542, 0.9232, 0.577], ["O", 0.5673, 0.0675, 0.376], ["O", 0.2908, 0.9775, 0.9908], ["Ti", 0.2389, 0.4975, 0.409], ["O", 0.9703, 0.4592, 0.1775], ["Ti", 0.3798, 0.4222, 0.6813], ["Ti", 0.2961, 0.4178, 0.1711], ["O", 0.927, 0.2596, 0.045], ["Ti", 0.2266, 0.2172, 0.515], ["O", 0.316, 0.2997, 0.6211], ["O", 0.8643, 0.283, 0.8128], ["O", 0.0178, 0.6517, 0.1082], ["O", 0.7293, 0.0573, 0.2374], ["O", 0.077, 0.0411, 0.8421], ["O", 0.0374, 0.7196, 0.326], ["Ti", 0.4073, 0.797, 0.4691], ["Al", 0.5894, 0.2955, 0.5999], ["Ti", 0.8071, 0.1862, 0.9373], ["O", 0.4435, 0.578, 0.7866], ["Ti", 0.2074, 0.6542, 0.616], ["O", 0.8343, 0.6273, 0.2967], ["Al", 0.9527, 0.811, 0.6253], ["Al", 0.4612, 0.0883, 0.4887], ["Ti", 0.1925, 0.7677, 0.3074], ["O", 0.1738, 0.5892, 0.9613], ["O", 0.515, 0.4345, 0.5511], ["O", 0.8673, 0.1679, 0.4264], ["O", 0.8936, 0.8565, 0.2022], ["Al", 0.9592, 0.0531, 0.5043], ["O", 0.6323, 0.6565, 0.149], ["O", 0.3333, 0.1547, 0.4289], ["O", 0.6098, 0.2899, 0.4085], ["Al", 0.0806, 0.1302, 0.7238], ["O", 0.5045, 0.7103, 0.5465], ["O", 0.1866, 0.5276, 0.264], ["O", 0.7105, 0.8029, 0.3482], ["Ti", 0.9613, 0.5536, 0.5498], ["O", 0.7834, 0.2914, 0.2525], ["Al", 0.9879, 0.3725, 0.7942], ["O", 0.9379, 0.4307, 0.453], ["O", 0.6375, 0.8719, 0.8715], ["Al", 0.8572, 0.364, 0.1407], ["O", 0.8923, 0.7051, 0.5213], ["O", 0.6395, 0.6265, 0.9305], ["O", 0.5357, 0.351, 0.7514], ["Ti", 0.5538, 0.9591, 0.2589], ["Ti", 0.8674, 0.798, 0.3658], ["Al", 0.5347, 0.2849, 0.8973], ["Al", 0.6862, 0.6603, 0.2916], ["O", 0.8858, 0.9313, 0.4459], ["O", 0.6354, 0.891, 0.127], ["O", 0.4253, 0.1918, 0.9513], ["Ti", 0.213, 0.9449, 0.546], ["O", 0.16, 0.3519, 0.4356], ["Ti", 0.537, 0.4193, 0.3552], ["Ti", 0.3195, 0.5408, 0.9054], ["O", 0.3949, 0.9517, 0.5245], ["O", 0.7359, 0.2745, 0.6109], ["O", 0.7641, 0.4514, 0.0611], ["O", 0.0775, 0.1481, 0.4581], ["O", 0.3092, 0.4056, 0.8342], ["O", 0.2672, 0.8021, 0.6018], ["O", 0.3393, 0.2624, 0.1639], ["O", 0.3093, 0.5279, 0.5739], ["Ti", 0.9657, 0.7883, 0.0392], ["Al", 0.8182, 0.1883, 0.6955], ["O", 0.9926, 0.7273, 0.8912], ["O", 0.2059, 0.9034, 0.3912], ["O", 0.8294, 0.0366, 0.0022], ["O", 0.4773, 0.84, 0.3277], ["O", 0.158, 0.3829, 0.0837], ["Ti", 0.0638, 0.6102, 0.8243], ["O", 0.0909, 0.2809, 0.7384], ["Al", 0.1432, 0.0119, 0.9697], ["O", 0.809, 0.8224, 0.9973], ["Ti", 0.7866, 0.9493, 0.133], ["O", 0.9746, 0.4988, 0.7018], ["O", 0.8548, 0.8606, 0.7319], ["Ti", 0.344, 0.1332, 0.0675], ["O", 0.3626, 0.5086, 0.0637], ["O", 0.2618, 0.7994, 0.1735], ["O", 0.9427, 0.1155, 0.6446], ["O", 0.43, 0.0066, 0.1584], ["Ti", 0.0003, 0.2806, 0.3932], ["O", 0.1121, 0.5745, 0.5006], ["O", 0.0034, 0.4714, 0.9131], ["Al", 0.068, 0.5091, 0.0512], ["O", 0.3726, 0.4319, 0.3363], ["Ti", 0.6108, 0.7758, 0.0011], ["O", 0.6645, 0.2295, 0.9591], ["O", 0.4578, 0.7845, 0.0155], ["O", 0.7677, 0.0849, 0.802], ["O", 0.1682, 0.1435, 0.0525], ["O", 0.5471, 0.4301, 0.95], ["Ti", 0.7834, 0.9249, 0.8543], ["Al", 0.3585, 0.8782, 0.0844], ["Ti", 0.5887, 0.5301, 0.8103], ["Al", 0.0741, 0.2514, 0.1025], ["O", 0.2945, 0.6832, 0.4053], ["Al", 0.5826, 0.579, 0.5496], ["O", 0.2029, 0.0901, 0.6283], ["O", 0.0614, 0.9067, 0.0445], ["O", 0.0549, 0.7023, 0.6728], ["O", 0.6169, 0.5644, 0.396], ["O", 0.5177, 0.1637, 0.6005], ["Ti", 0.7272, 0.1836, 0.3472], ["Al", 0.973, 0.5986, 0.2469], ["O", 0.0336, 0.2459, 0.2498], ["O", 0.2236, 0.6128, 0.7667], ["Ti", 0.6254, 0.5088, 0.0718], ["O", 0.6646, 0.5653, 0.6764], ["O", 0.5681, 0.428, 0.2043]]}, "run_times": ["r²SCAN and HSE06 on the channel's crystal in our DFT code (8 atoms): 26 s on 16 vCPUs (Intel Xeon).", "melt, quench and vibrations of the glass with PET-MAD, 6 runs (112 atoms): 2,667 to 2,996 s each on 4 vCPUs (AMD EPYC).", "r²SCAN relaxation of the glass in our DFT code, 6 runs (112 atoms): 187 to 575 s each on 16 vCPUs (AMD EPYC, Intel Xeon).", "levels of the glass in our DFT code, once with HSE06 and twice with dielectric-dependent PBE0, 6 runs (112 atoms): 313 to 1,207 s each on 16 vCPUs (AMD EPYC, Intel Xeon).", "melt and quench of the insulator on the channel with PET-MAD, 10 runs (230 atoms): 510 to 1,235 s each on 16 vCPUs (AMD EPYC, Intel Xeon).", "r²SCAN relaxation of the stack in our DFT code, 10 runs (230 atoms): 140 to 668 s each on 16 vCPUs (AMD EPYC, Intel Xeon)."]}